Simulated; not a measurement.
{"material": "amorphous SiO₂/largely crystalline HfO₂ with an oxide layer of 75% Pa and 25% Ga", "family": "dipole layers between amorphous silica and largely crystalline hafnia", "design": {"dopant": "Pa", "codopant": "Ga", "share": 25}, "added_cations_1e14_per_cm2": {"Ga": 1.81, "Pa": 5.44}, "method": "Learned potentials made this structure. NEP89 quenched the two films, and PET-MAD relaxed them, and then, with every mass set to 25 u, melted the middle of the stack at 5000 K, held it at 3200 K for 4.5 ps, cooled it to 1400 K in 9 ps and then to 100 K, and relaxed it. r²SCAN at 500 eV (PAW, Γ point, dipole correction) then relaxed it for up to 12 steps, towards 0.12 eV/Å. Atoms tagged 0 stayed where the potentials put them, and those tagged 2 moved as one body. The undoped stacks' and crystalline oxides' values were calculated beforehand in the DFT code, with the same PAW files. A threshold shift is the vacuum step of a blank, which is the same stack with a layer of HfO₂, less this stack's.", "check_against_measurements": "This method missed its check: for six elements, differences between mean shifts were 0.32 V off, where 0.25 was allowed and predicting no change gives 0.44. That supports a large change's direction, and not its size. The other quantities are unchecked. No measured shift was compared for Ga. No measured shift was compared for Pa.", "limits": "There is no silicon channel, gate metal or fixed charge, and the layer was put at the interface by hand. The potentials have no explicit long-range electrostatics. PET-MAD's energies favour large dipoles more than r²SCAN's do, so it probably exaggerates differences between layers. The slab's free faces can set its gap. The melt's height is fixed by an assumed volume for each oxide, which the added thickness mostly repeats.", "note": "This is one small glass. Its step scatters from glass to glass by 0.6 to 1.2 V, depending on the layer, so only the mean of many is a prediction. A state's shares are as the DFT code divides it among the atoms, and another division would give other shares.", "zero_of_the_shifts": "The blank only adds HfO₂ to HfO₂, which should shift nothing, yet its vacuum step lies 0.26 ± 0.05 V from that of the stack with no layer, for an unknown cause. So the zero of these shifts is unsure by about that much, and those from the blank were mostly more negative than the measured ones. This layer's mean shift is negative from the blank and positive from the stack with no layer, so the calculation doesn't show which way it moves a threshold.", "threshold_shift_of_all_cells_V": {"mean": -0.136, "standard_error": 0.065, "cells": 128, "mean_from_the_stack_with_no_layer": 0.129}, "r2SCAN": {"vacuum_step_hafnia_less_silica_eV": -2.25, "slab_gap_eV": 2.76, "highest_filled_state_shares": {"O": 0.95, "Si": 0.03, "Hf": 0.0, "Pa": 0.01, "Ga": 0.01}, "lowest_empty_state_shares": {"O": 0.11, "Si": 0.0, "Hf": 0.0, "Pa": 0.89, "Ga": 0.0}, "threshold_shift_V": 0.247, "largest_force_left_eV_per_angstrom": 0.107, "dopants": {"Ga": {"effective_coordination_number": 3.91, "oxygen_bond_angstrom": 1.859, "share_of_its_oxygens_on_Si": 0.62, "share_of_its_oxygens_on_Hf": 0.0}, "Pa": {"effective_coordination_number": 5.92, "oxygen_bond_angstrom": 2.213, "share_of_its_oxygens_on_Si": 0.33, "share_of_its_oxygens_on_Hf": 0.48}}, "Si_O_Si_bridges": 41, "oxygens_on_one_Si": 14, "O_O_bonds": 0}, "structure_from_the_learned_potentials": {"cell_angstrom": [10.5, 10.5, 30.0], "elements": "O O Si O Si Si Si O O O O Si O O O O O O O Si O Si O Si O Si Si O O Si O Si O O O O O Si O O Si O Si Si O O Si O O O O Si Si O O O Si O Si O O O O O O O O Si O Si Si O Hf O O Hf O Hf O O Hf O Hf O O O O O Hf Hf O O Hf O O O O Hf O O Hf O O O O O O O Hf Hf O O O O Hf O Hf O Hf Hf O O Hf Hf Hf O O Hf O O Hf O Hf O O O O Hf O Hf O O O O O O O O O O Pa O Ga O O O O O Pa Pa Pa O Ga O O Pa Pa O O O", "tags": "01110001101101101001010101101101101111000100010111111011000110001001110122111111122221211221121121211211112212212122222112221121222221112211212111111111111111111111111111", "positions_angstrom": [[1.367, 3.552, 9.045], [0.469, 5.048, 11.135], [6.765, 5.035, 9.518], [6.605, 4.812, 12.834], [2.68, 0.043, 7.25], [1.785, 3.06, 7.549], [7.221, 2.867, 5.934], [4.977, 0.087, 13.46], [6.58, 8.307, 11.298], [1.906, 1.447, 7.482], [6.32, 0.34, 11.148], [5.278, 7.301, 11.222], [5.672, 4.278, 8.637], [9.206, 8.254, 15.404], [4.48, 6.556, 12.443], [3.459, 10.0, 8.596], [2.237, 1.049, 13.628], [0.466, 3.497, 6.624], [2.461, 7.602, 8.576], [7.031, 9.685, 16.657], [6.526, 1.433, 5.533], [10.414, 7.932, 14.299], [8.234, 2.994, 7.286], [7.292, 9.655, 10.645], [9.153, 5.465, 6.556], [3.435, 5.306, 12.61], [5.648, 3.587, 13.389], [6.089, 9.77, 6.767], [8.886, 9.731, 11.039], [5.082, 0.876, 12.074], [8.081, 5.749, 8.875], [10.491, 9.342, 10.887], [1.485, 2.518, 11.47], [5.876, 3.805, 6.147], [10.388, 3.66, 15.021], [0.155, 7.75, 11.313], [5.857, 6.089, 10.33], [1.592, 3.924, 10.669], [10.291, 7.312, 7.869], [7.688, 7.738, 7.344], [4.943, 3.433, 7.458], [3.483, 9.38, 15.719], [8.811, 6.591, 7.677], [9.366, 3.856, 6.404], [3.839, 0.305, 6.102], [4.006, 8.206, 10.683], [5.399, 0.698, 6.499], [2.998, 4.661, 11.145], [8.603, 5.975, 11.574], [3.188, 1.127, 19.246], [2.097, 5.585, 13.473], [10.175, 6.297, 11.812], [7.926, 4.519, 11.89], [5.242, 8.067, 8.557], [7.421, 3.91, 10.498], [6.462, 3.142, 14.716], [3.756, 8.474, 9.128], [8.5, 3.417, 5.014], [6.584, 8.789, 7.934], [3.592, 0.878, 11.36], [10.298, 0.825, 15.837], [1.533, 9.385, 6.954], [3.312, 3.668, 7.247], [7.314, 9.8, 8.983], [1.02, 10.436, 11.499], [0.505, 9.265, 9.346], [5.182, 1.82, 7.689], [6.639, 6.771, 16.99], [7.508, 0.058, 15.36], [2.084, 1.076, 12.02], [1.046, 8.33, 8.132], [10.22, 9.352, 13.54], [8.475, 9.568, 23.451], [4.977, 0.504, 24.978], [8.537, 4.035, 21.319], [1.513, 5.312, 19.578], [1.567, 9.242, 21.212], [3.196, 2.542, 20.854], [8.573, 9.282, 21.37], [4.933, 9.262, 21.338], [10.255, 2.578, 20.846], [10.222, 5.436, 23.17], [1.471, 4.317, 23.455], [3.225, 0.18, 23.167], [3.223, 5.427, 23.16], [10.135, 3.901, 19.207], [10.225, 0.185, 23.159], [3.487, 9.1, 19.228], [4.798, 5.088, 19.232], [6.725, 6.903, 24.552], [1.473, 0.502, 24.98], [8.231, 3.574, 16.694], [5.003, 0.143, 19.566], [1.47, 2.944, 24.929], [6.43, 8.229, 16.31], [6.775, 9.56, 19.596], [4.97, 2.946, 24.933], [8.543, 5.246, 19.601], [3.223, 2.902, 22.973], [6.763, 4.395, 19.47], [6.632, 2.78, 20.818], [8.472, 5.756, 24.986], [10.232, 6.494, 19.334], [1.346, 4.027, 21.277], [5.235, 6.766, 20.673], [8.392, 9.362, 17.559], [10.224, 8.159, 22.972], [6.724, 8.157, 22.968], [6.745, 8.083, 20.942], [10.225, 6.906, 24.557], [4.974, 5.754, 24.974], [8.344, 6.768, 20.923], [10.225, 2.909, 22.972], [7.897, 6.609, 18.059], [3.225, 6.901, 24.548], [3.224, 8.153, 22.964], [10.226, 1.652, 24.553], [6.726, 0.184, 23.161], [6.725, 1.65, 24.557], [1.614, 10.353, 19.504], [10.164, 9.141, 19.408], [8.475, 0.502, 24.979], [1.474, 9.567, 23.45], [3.224, 1.65, 24.557], [10.212, 7.861, 20.946], [4.917, 4.016, 21.232], [8.474, 8.198, 24.925], [3.38, 7.805, 20.834], [4.973, 8.195, 24.922], [8.476, 2.944, 24.927], [4.974, 4.313, 23.454], [6.725, 5.432, 23.163], [8.474, 4.319, 23.457], [8.34, 1.401, 17.867], [4.956, 1.437, 21.186], [1.515, 6.732, 21.069], [1.476, 8.196, 24.923], [4.976, 9.567, 23.451], [3.193, 6.458, 19.273], [8.614, 0.015, 19.329], [1.476, 5.755, 24.981], [6.032, 1.886, 19.073], [6.719, 2.905, 22.976], [3.398, 6.162, 15.825], [8.413, 1.56, 20.717], [3.073, 3.944, 19.389], [1.458, 1.441, 21.092], [1.15, 7.631, 15.304], [4.259, 1.723, 15.839], [10.133, 6.523, 13.482], [10.149, 7.659, 17.337], [5.808, 10.496, 17.393], [3.636, 0.43, 14.655], [5.524, 2.431, 12.296], [5.02, 3.962, 17.508], [9.852, 5.838, 16.252], [6.908, 5.807, 15.726], [1.394, 9.081, 17.68], [8.472, 4.66, 14.896], [3.186, 7.872, 16.975], [10.102, 2.396, 17.126], [8.86, 3.712, 12.905], [9.24, 10.207, 14.884], [5.276, 6.603, 17.846], [1.468, 6.302, 17.548], [5.958, 2.323, 16.796], [1.609, 5.032, 15.514], [4.173, 4.209, 13.593], [0.055, 1.168, 19.082], [1.454, 3.574, 17.022]]}, "structure_after_r2SCAN": {"cell_angstrom": [10.5, 10.5, 30.0], "elements": "O O Si O Si Si Si O O O O Si O O O O O O O Si O Si O Si O Si Si O O Si O Si O O O O O Si O O Si O Si Si O O Si O O O O Si Si O O O Si O Si O O O O O O O O Si O Si Si O Hf O O Hf O Hf O O Hf O Hf O O O O O Hf Hf O O Hf O O O O Hf O O Hf O O O O O O O Hf Hf O O O O Hf O Hf O Hf Hf O O Hf Hf Hf O O Hf O O Hf O Hf O O O O Hf O Hf O O O O O O O O O O Pa O Ga O O O O O Pa Pa Pa O Ga O O Pa Pa O O O", "tags": "01110001101101101001010101101101101111000100010111111011000110001001110122111111122221211221121121211211112212212122222112221121222221112211212111111111111111111111111111", "positions_angstrom": [[1.367, 3.552, 9.045], [0.572, 5.033, 11.144], [6.773, 5.027, 9.516], [6.76, 4.768, 12.878], [2.68, 0.043, 7.25], [1.785, 3.06, 7.549], [7.221, 2.867, 5.934], [5.088, -0.069, 13.4], [6.602, 8.299, 11.286], [1.906, 1.447, 7.482], [6.43, 0.342, 11.146], [5.298, 7.298, 11.221], [5.672, 4.278, 8.637], [9.359, 8.188, 15.448], [4.53, 6.53, 12.456], [3.459, 10.0, 8.596], [2.384, 0.97, 13.629], [0.466, 3.497, 6.624], [2.461, 7.602, 8.576], [7.131, 9.531, 16.679], [6.526, 1.433, 5.533], [10.552, 7.865, 14.317], [8.234, 2.994, 7.286], [7.352, 9.629, 10.634], [9.153, 5.465, 6.556], [3.542, 5.234, 12.621], [5.796, 3.539, 13.427], [6.089, 9.77, 6.767], [8.944, 9.663, 11.046], [5.183, 0.819, 12.069], [8.081, 5.749, 8.875], [10.557, 9.322, 10.899], [1.586, 2.48, 11.48], [5.876, 3.805, 6.147], [10.475, 3.523, 15.128], [0.274, 7.734, 11.33], [5.873, 6.069, 10.349], [1.669, 3.886, 10.669], [10.291, 7.312, 7.869], [7.688, 7.738, 7.344], [4.943, 3.433, 7.458], [3.6, 9.301, 15.737], [8.811, 6.591, 7.677], [9.366, 3.856, 6.404], [3.839, 0.305, 6.102], [4.016, 8.191, 10.686], [5.399, 0.698, 6.499], [3.092, 4.597, 11.159], [8.703, 5.983, 11.554], [3.32, 0.926, 19.296], [2.2, 5.455, 13.506], [10.278, 6.282, 11.808], [8.036, 4.525, 11.861], [5.242, 8.067, 8.557], [7.456, 3.918, 10.502], [6.651, 3.097, 14.745], [3.756, 8.474, 9.128], [8.5, 3.417, 5.014], [6.584, 8.789, 7.934], [3.698, 0.862, 11.352], [10.378, 0.724, 15.89], [1.533, 9.385, 6.954], [3.312, 3.668, 7.247], [7.314, 9.8, 8.983], [1.105, 10.404, 11.512], [0.505, 9.265, 9.346], [5.182, 1.82, 7.689], [6.777, 6.618, 17.002], [7.602, -0.053, 15.411], [2.19, 1.033, 12.019], [1.046, 8.33, 8.132], [10.349, 9.285, 13.568], [8.609, 9.35, 23.46], [5.111, 0.286, 24.988], [8.683, 3.858, 21.336], [1.654, 5.107, 19.507], [1.68, 9.037, 21.202], [3.333, 2.351, 20.873], [8.715, 9.086, 21.382], [5.056, 9.061, 21.344], [10.394, 2.393, 20.864], [10.356, 5.218, 23.179], [1.604, 4.099, 23.464], [3.359, -0.038, 23.176], [3.357, 5.21, 23.17], [10.215, 3.697, 19.212], [10.359, -0.032, 23.168], [3.628, 8.895, 19.22], [4.942, 4.889, 19.21], [6.859, 6.686, 24.561], [1.607, 0.284, 24.989], [8.366, 3.443, 16.713], [5.136, -0.046, 19.602], [1.604, 2.727, 24.939], [6.53, 8.08, 16.328], [6.917, 9.392, 19.632], [5.104, 2.728, 24.943], [8.666, 5.064, 19.627], [3.356, 2.684, 22.982], [6.9, 4.218, 19.504], [6.758, 2.591, 20.834], [8.606, 5.538, 24.995], [10.349, 6.297, 19.327], [1.466, 3.841, 21.253], [5.368, 6.58, 20.669], [8.494, 9.204, 17.574], [10.357, 7.941, 22.982], [6.858, 7.939, 22.978], [6.874, 7.896, 20.958], [10.358, 6.688, 24.567], [5.108, 5.537, 24.984], [8.466, 6.581, 20.939], [10.359, 2.692, 22.981], [8.056, 6.476, 18.055], [3.359, 6.683, 24.557], [3.358, 7.936, 22.974], [10.36, 1.435, 24.562], [6.86, -0.033, 23.171], [6.859, 1.433, 24.566], [1.736, 10.17, 19.508], [10.252, 8.932, 19.398], [8.609, 0.285, 24.988], [1.608, 9.35, 23.46], [3.358, 1.433, 24.567], [10.346, 7.657, 20.95], [5.043, 3.818, 21.243], [8.608, 7.98, 24.934], [3.514, 7.587, 20.822], [5.107, 7.978, 24.932], [8.61, 2.726, 24.936], [5.108, 4.095, 23.464], [6.859, 5.214, 23.172], [8.608, 4.102, 23.466], [8.434, 1.272, 17.886], [5.096, 1.237, 21.223], [1.655, 6.524, 21.026], [1.61, 7.978, 24.933], [5.109, 9.349, 23.46], [3.331, 6.251, 19.238], [8.736, -0.131, 19.34], [1.61, 5.537, 24.99], [6.14, 1.714, 19.106], [6.853, 2.688, 22.985], [3.477, 6.051, 15.914], [8.538, 1.382, 20.736], [3.222, 3.744, 19.405], [1.579, 1.249, 21.108], [1.297, 7.542, 15.309], [4.568, 1.549, 15.796], [10.241, 6.471, 13.487], [10.222, 7.575, 17.402], [5.94, 10.336, 17.448], [3.796, 0.311, 14.626], [5.647, 2.352, 12.386], [5.236, 3.76, 17.528], [9.989, 5.787, 16.166], [7.065, 5.692, 15.719], [1.521, 8.99, 17.703], [8.582, 4.506, 14.875], [3.312, 7.795, 17.0], [10.22, 2.311, 17.166], [9.017, 3.73, 12.853], [9.347, 10.106, 14.912], [5.434, 6.436, 17.871], [1.56, 6.327, 17.543], [6.206, 2.14, 16.829], [1.635, 5.045, 15.548], [4.332, 4.181, 13.606], [0.171, 0.994, 19.075], [1.498, 3.653, 17.172]]}, "run_times": ["melt and quench of 2 cells with the learned potential PET-MAD, 64 runs (170 atoms): 2,707 to 6,638 s each on 4 vCPUs (AMD EPYC, Intel Xeon).", "r²SCAN relaxation, 128 runs (170 atoms): 291 to 1,567 s each on 16 vCPUs (AMD EPYC, Intel Xeon).", "HSE06 single point, 4 runs (170 atoms): 476 to 1,054 s each on 16 vCPUs (AMD EPYC, Intel Xeon)."]}